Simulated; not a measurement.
{"formula": "AcNpO4", "space_group": "C2/c", "property": "magnetic ground state among collinear orders", "method": {"name": "r²SCAN", "program": "dft", "known_error": "On compounds of Ce, Yb and the actinides in our tests, it told rightly whether a magnet has a net moment or is an antiferromagnet in 29 of 41, and gave moments to 30 of 43 that have no magnetic order."}, "notes": ["The moments are spins alone, and a site's is that within a sphere whose radius is about 0.4 of its atom's shortest bond.", "A label such as O1 counts that element's sites, in the structure's order.", "The values with spin–orbit coupling rest on a further run, with no atom moved and the spins started along c. All the others leave it out. A small change in an actinide's spin doesn't show that the coupling matters little.", "A partly filled 5f shell has several states in r²SCAN, and a calculation can end in one that is up to 0.1 eV per atom above the lowest, with another gap and another ranking of the magnetic orders.", "The moments on neptunium are the spins alone, without the orbital moment, which opposes the spin and is usually as large or larger. The real moments on neptunium, and their order, may be quite different, or they may vanish.", "r²SCAN puts the filled 5f levels of neptunium too high and the empty ones too low, so the real gap may be much wider than r²SCAN's, as it was by 1.5 to 2 eV in our tests of three dioxides."], "caution": "Some of these results are doubtful; see the notes after them.", "structure": {"cell": {"a": 7.582, "b": 11.458, "c": 5.629, "beta": 129.55}, "sites": [["Ac", "4e", 0, 0.1305, 0.25], ["Np", "4e", 0, 0.6039, 0.25], ["O", "8f", 0.1673, 0.276, 0.6886], ["O", "8f", 0.2189, 0.4844, 0.2462]], "relaxed_in": "r²SCAN", "starting_structure": "a calculated one from the Open Quantum Materials Database"}, "values": {"magnetic_order": "ferromagnetic", "kind_of_order_is_decided_in_this_method": false, "net_moment_μB_per_formula_unit": 2.0, "magnetisation_T": 0.25, "site_moments_μB": {"Np": 1.78, "O1": -0.06, "O2": -0.04}, "with_spin_orbit": {"sizes_of_spin_moments_μB": {"Np": 1.64}, "net_spin_moment_μB_per_formula_unit": 1.87}, "without_it_on_the_same_k_points": {"sizes_of_spin_moments_μB": {"Np": 1.78}, "net_spin_moment_μB_per_formula_unit": 2.0}, "list_of_orders": [{"order": "parallel spins", "energy_meV_per_magnetic_atom": 0}, {"order": "spins opposed in none of the Np–Np pairs at 3.69 Å and half at 4.46 Å", "energy_meV_per_magnetic_atom": 0.4}, {"order": "spins opposed in none of the Np–Np pairs at 3.69 Å and all at 4.46 Å", "energy_meV_per_magnetic_atom": 0.6}, {"order": "spins opposed in 1/4 of the Np–Np pairs at 3.69 Å and 1/4 at 4.46 Å", "energy_meV_per_magnetic_atom": 2.1}, {"order": "spins opposed in all of the Np–Np pairs at 3.69 Å and half at 4.46 Å", "energy_meV_per_magnetic_atom": 7.7}]}, "ground_state": {"method": "r²SCAN", "program": "dft", "energy_above_hull_meV_per_atom": 35}, "notes_on_the_results": {"notes": ["By their coarse meshes of k-points, the list's energies can be several meV off.", "The crystal lies 35 meV per atom above another structure of this formula, one from our own calculations in space group C2/c too but with its atoms arranged differently.", "The magnetic order is undecided, since the lowest states are too close to rank with confidence. One of them has opposed spins and no net moment, and the values are for another.", "This is the lowest state found from 13 collinear starts. The list's distances and energies, per Np, are from rougher runs with fewer k-points, on the structure relaxed from parallel spins. With the full k-points, and relaxed only where that promised a gain, the best other state lies 0.4 meV per Np higher. The gap depends on the order: in r²SCAN and on the same k-points, another state, with opposed spins and no net moment, has a gap that is 0.06 eV wider. In the rougher runs, an opposed order at +3.9 meV per Np has a gap in r²SCAN that is 0.19 eV wider than parallel spins'. The list leaves out further states, from +3.9 up."]}}